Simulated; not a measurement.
{"formula": "Sc4Ti3O12", "space_group": "P1", "property": "phonon spectrum", "method": {"name": "harmonic phonons by finite displacements in r²SCAN", "program": "The DFT code for the forces and phonopy 4.13 for the dynamical matrices, with our own scripts for the force constants, their interpolation and the sums", "known_error": "In our tests of r²SCAN on insulators without moments, the highest optical frequency at Γ, without any longitudinal shift, was typically 1.3% from the measured one (91 crystals) and the entropy at 298 K 1.2% (62), with nine in ten within about 6 and 4%, but one soft polar mode was 30% too low. Those tests had phonopy's usual interpolation, and not this one, which hasn't been tested against measurement. It's least sure for the softest sound waves, which it can make too stiff or too soft, and so for the displacements, above all in layers, chains or molecules."}, "notes": ["The force constants are from frozen waves at 8 distinct wavevectors, on a superlattice that is at least 11 Å across.", "The LO–TO splitting is from Born charges and ε∞ found by perturbation theory with r²SCAN.", "The optical frequencies at Γ are without the shift of the longitudinal modes.", "The sums over the modes are given whether or not the crystal survives to each temperature, and leave out anharmonicity and thermal expansion.", "An instability between the calculated wavevectors could be missed, as could a weak one to a uniform strain.", "The Debye temperature is that of a Debye spectrum with the same mean frequency, and can lie far from the usual one, which rests on the sound waves.", "Wavevectors q are in the reciprocal axes of the conventional cell.", "The remaining notes are on the crystal's structure and ground state.", "In a wide-gap oxide of Ti, V, Nb, Ta, Mo or W, the gap in r²SCAN is typically 0 to 15% below the measured edge of absorption, by our tests."], "structure": {"cell": {"a": 5.9, "b": 5.964, "c": 6.047, "alpha": 99.46, "beta": 99.46, "gamma": 99.23}, "sites": [["Sc", "1a", 0, 0, 0], ["Sc", "1a", 0.0885, 0.5581, 0.2518], ["Sc", "1a", 0.5379, 0.2988, 0.193], ["Sc", "1a", 0.6964, 0.826, 0.4801], ["Ti", "1a", 0.237, 0.0824, 0.5354], ["Ti", "1a", 0.3799, 0.6953, 0.8724], ["Ti", "1a", 0.7577, 0.3969, 0.7302], ["O", "1a", 0.0671, 0.5955, 0.8984], ["O", "1a", 0.2057, 0.261, 0.2992], ["O", "1a", 0.3012, 0.7737, 0.5581], ["O", "1a", 0.3524, 0.9964, 0.9846], ["O", "1a", 0.4299, 0.3697, 0.7609], ["O", "1a", 0.4641, 0.6295, 0.1807], ["O", "1a", 0.5731, 0.126, 0.4758], ["O", "1a", 0.7016, 0.7491, 0.8108], ["O", "1a", 0.8083, 0.2817, 0.022], ["O", "1a", 0.8169, 0.5037, 0.4577], ["O", "1a", 0.9669, 0.8691, 0.286], ["O", "1a", 0.987, 0.1101, 0.6848]], "relaxed_in": "r²SCAN", "starting_structure": "a calculated one from the Alexandria database"}, "values": {"has_imaginary_modes": false, "highest_frequency_cm-1": 805, "optical_frequencies_at_gamma_cm-1": [108, 147, 158, 161, 172, 185, 198, 211, 221, 233, 240, 250, 254, 264, 268, 287, 297, 304, 315, 321, 329, 334, 351, 355, 367, 371, 381, 388, 403, 404, 409, 422, 433, 437, 445, 447, 462, 465, 469, 498, 518, 534, 541, 550, 552, 562, 575, 590, 622, 648, 670, 699, 721, 774], "highest_longitudinal_frequency_at_gamma_cm-1": 805, "frequencies_at_zone_boundary_cm-1": {"q = (1/2, 0, 1/2)": [70, 102, 122, 141, 145, 165, 172, 178, 186, 195, 198, 220, 224, 238, 242, 247, 270, 277, 285, 294, 298, 303, 317, 330, 339, 350, 354, 363, 365, 374, 381, 394, 405, 418, 429, 433, 448, 454, 461, 468, 477, 488, 510, 519, 537, 554, 560, 580, 584, 598, 626, 647, 673, 698, 707, 746, 796], "q = (1/2, 0, 0)": [79, 123, 131, 135, 140, 150, 164, 172, 174, 192, 199, 212, 218, 230, 247, 255, 271, 272, 294, 302, 307, 317, 322, 324, 343, 351, 358, 366, 375, 383, 393, 396, 403, 407, 409, 427, 434, 442, 450, 462, 480, 506, 526, 532, 534, 546, 561, 566, 587, 600, 625, 652, 680, 687, 695, 746, 790], "q = (1/2, 1/2, 1/2)": [84, 99, 113, 133, 147, 173, 177, 179, 187, 192, 207, 217, 227, 232, 241, 242, 256, 269, 275, 281, 298, 304, 322, 325, 334, 349, 353, 359, 364, 371, 389, 390, 403, 407, 429, 438, 444, 457, 459, 466, 480, 501, 510, 510, 532, 545, 564, 576, 587, 603, 622, 651, 692, 706, 723, 744, 786], "q = (0, 1/2, 0)": [90, 113, 127, 133, 137, 160, 163, 174, 182, 195, 202, 212, 224, 231, 241, 257, 261, 285, 295, 300, 308, 315, 326, 330, 343, 347, 355, 361, 370, 381, 385, 393, 398, 404, 416, 430, 441, 444, 467, 471, 485, 496, 522, 533, 539, 545, 550, 570, 579, 603, 616, 638, 664, 681, 723, 748, 796], "q = (1/2, 1/2, 0)": [91, 104, 137, 148, 156, 158, 165, 171, 178, 198, 213, 220, 226, 235, 247, 247, 261, 267, 277, 289, 302, 311, 314, 331, 333, 343, 354, 358, 362, 377, 382, 392, 396, 409, 417, 428, 447, 451, 460, 469, 489, 499, 515, 532, 537, 554, 558, 559, 568, 608, 644, 655, 669, 692, 713, 741, 796], "q = (0, 1/2, 1/2)": [98, 113, 124, 142, 152, 159, 171, 186, 191, 191, 204, 206, 231, 240, 247, 259, 264, 272, 282, 288, 309, 316, 321, 326, 338, 348, 351, 357, 363, 367, 373, 385, 401, 417, 428, 435, 441, 458, 461, 473, 487, 492, 512, 513, 533, 546, 554, 576, 588, 614, 626, 640, 663, 694, 726, 749, 784], "q = (0, 0, 1/2)": [98, 103, 117, 128, 135, 152, 158, 173, 189, 192, 197, 218, 224, 231, 245, 249, 273, 284, 288, 297, 302, 308, 326, 328, 336, 344, 356, 368, 374, 381, 393, 396, 404, 416, 424, 439, 444, 454, 471, 472, 486, 495, 512, 524, 531, 549, 554, 558, 573, 595, 616, 632, 686, 707, 726, 737, 779]}, "dispersion_cm-1": {"(ζ, 0, 0)": {"ζ = 0": [0, 0, 0, 110, 149, 158, 164, 172, 187, 198, 212, 221, 234, 245, 250, 254, 264, 278, 289, 298, 313, 320, 325, 334, 339, 355, 357, 371, 374, 381, 401, 404, 405, 416, 425, 436, 443, 447, 462, 465, 469, 498, 517, 533, 540, 549, 552, 561, 574, 589, 622, 643, 669, 694, 706, 751, 787], "ζ = 1/4*": [57, 74, 106, 131, 148, 156, 160, 173, 177, 188, 203, 215, 225, 235, 247, 261, 266, 272, 289, 306, 314, 319, 324, 332, 341, 355, 359, 369, 375, 378, 392, 400, 405, 414, 419, 431, 433, 443, 451, 462, 488, 501, 518, 531, 536, 550, 556, 561, 584, 592, 628, 645, 672, 690, 705, 748, 788], "ζ = 1/2": [79, 123, 131, 135, 140, 150, 164, 172, 174, 192, 199, 212, 218, 230, 247, 255, 271, 272, 294, 302, 307, 317, 322, 324, 343, 351, 358, 366, 375, 383, 393, 396, 403, 407, 409, 427, 434, 442, 450, 462, 480, 506, 526, 532, 534, 546, 561, 566, 587, 600, 625, 652, 680, 687, 695, 746, 790]}, "(0, ζ, 0)": {"ζ = 0": [0, 0, 0, 108, 150, 160, 166, 181, 185, 199, 214, 222, 233, 240, 250, 254, 267, 273, 289, 300, 315, 320, 322, 332, 340, 354, 364, 371, 375, 387, 398, 404, 406, 416, 422, 433, 441, 446, 458, 464, 469, 497, 517, 534, 541, 550, 551, 560, 574, 590, 622, 633, 648, 692, 721, 756, 796], "ζ = 1/4*": [60, 72, 107, 120, 146, 153, 168, 177, 189, 196, 201, 207, 229, 239, 245, 254, 264, 283, 293, 304, 311, 318, 323, 331, 344, 352, 358, 362, 377, 383, 389, 397, 403, 411, 418, 431, 442, 449, 456, 470, 480, 493, 524, 533, 540, 545, 551, 564, 579, 593, 622, 631, 659, 687, 723, 752, 796], "ζ = 1/2": [90, 113, 127, 133, 137, 160, 163, 174, 182, 195, 202, 212, 224, 231, 241, 257, 261, 285, 295, 300, 308, 315, 326, 330, 343, 347, 355, 361, 370, 381, 385, 393, 398, 404, 416, 430, 441, 444, 467, 471, 485, 496, 522, 533, 539, 545, 550, 570, 579, 603, 616, 638, 664, 681, 723, 748, 796]}, "(0, 0, ζ)": {"ζ = 0": [0, 0, 0, 109, 147, 158, 168, 173, 189, 200, 216, 226, 235, 242, 252, 263, 265, 270, 288, 298, 309, 315, 325, 332, 338, 353, 356, 367, 377, 388, 402, 404, 407, 417, 431, 436, 443, 447, 460, 462, 469, 496, 518, 534, 540, 549, 552, 561, 575, 586, 606, 648, 666, 699, 721, 749, 780], "ζ = 1/4*": [61, 70, 106, 118, 139, 153, 165, 174, 186, 195, 206, 215, 226, 236, 240, 257, 267, 284, 288, 300, 305, 313, 327, 335, 339, 353, 359, 365, 377, 381, 390, 397, 407, 418, 430, 432, 442, 451, 463, 468, 483, 499, 507, 532, 538, 546, 553, 558, 574, 590, 611, 638, 678, 704, 722, 745, 779], "ζ = 1/2": [98, 103, 117, 128, 135, 152, 158, 173, 189, 192, 197, 218, 224, 231, 245, 249, 273, 284, 288, 297, 302, 308, 326, 328, 336, 344, 356, 368, 374, 381, 393, 396, 404, 416, 424, 439, 444, 454, 471, 472, 486, 495, 512, 524, 531, 549, 554, 558, 573, 595, 616, 632, 686, 707, 726, 737, 779]}}, "density_of_states": {"bin_width_cm-1": 50, "percent_of_modes": [0, 2, 6, 9, 9, 9, 10, 11, 9, 8, 7, 6, 4, 3, 4, 2, 0]}, "mean_frequency_cm-1": 385, "mean_frequency_by_element_cm-1": {"Sc": 275, "Ti": 298, "O": 443}, "debye_temperature_of_the_mean_frequency_K": 739, "widest_gap_cm-1": 0, "zero_point_energy_meV_per_atom": 71.6, "vibrational_free_energy_meV_per_atom": {"50 K": 72, "100 K": 71, "200 K": 64, "298 K": 51, "600 K": -25, "1000 K": -181}, "vibrational_entropy_J_per_K_mol_atoms": {"50 K": 0.6, "100 K": 2.9, "200 K": 9.8, "298 K": 16.3, "600 K": 31.1, "1000 K": 43.2}, "isochoric_heat_capacity_J_per_K_mol_atoms": {"50 K": 1.6, "100 K": 6.0, "200 K": 14.1, "298 K": 18.5, "600 K": 23.0, "1000 K": 24.2}, "isochoric_specific_heat_at_298_K_J_per_g_K": 0.683, "mean_on_site_force_constant_N_per_m": {"Sc": 245, "Ti": 320, "O": 212}, "rms_displacement_along_one_axis_at_298_K_Å": {"Sc": 0.068, "Ti": 0.068, "O": 0.076}, "rms_displacement_along_one_axis_at_0_K_Å": {"Sc": 0.041, "Ti": 0.04, "O": 0.054}, "rms_displacement_by_axis_at_298_K_Å": {"Sc": {"a": 0.07, "b": 0.067, "c": 0.068}, "Ti": {"a": 0.066, "b": 0.073, "c": 0.066}, "O": {"a": 0.075, "b": 0.078, "c": 0.078}}}, "ground_state": {"method": "r²SCAN", "program": "dft", "energy_above_hull_meV_per_atom": 16, "magnetic_order": "none"}, "notes_on_the_results": {"notes": ["For the interpolation, each force constant, apart from the dipoles' part, which is summed by Ewald's method, is shared among its pair's periodic images, with weights that fall as the seventh power of their distance, and the shares are then adjusted to meet Born and Huang's conditions of rotational invariance and zero stress. That leaves the modes at the superlattice's own wavevectors as they were calculated.", "The zone's boundary is listed only where a wave doubles the cell. The softest mode there has 39% of its kinetic energy on O, 31% on Ti and 30% on Sc. O moves furthest.", "The spectrum has no gap wider than 6 cm⁻¹.", "The dispersion's lines are in the reciprocal axes of the conventional cell, and run from Γ up to the wave that doubles the primitive cell. A point with * is interpolated, which is least sure for the lowest branches, and can make a real mode imaginary, or an imaginary one real. At ζ = 0 the longitudinal modes have their shift for that direction."]}, "run_times": {"this_property": ["r²SCAN single point, 514 runs: from 13 s (19 atoms, 128 k-points) to 50 s (38 atoms, 64 k-points) on 16 vCPUs (AMD EPYC), summing to 4.3 h.", "r²SCAN DFPT permittivity and Born charges with their ground state (19 atoms, 48 k-points, further k-points of its own for the field's response): 22 s on 16 vCPUs (AMD EPYC).", "phonopy, phonon spectrum and thermal properties from given force constants (19 atoms): 11 s on 4 vCPUs (AMD EPYC).", "phonopy, phonon spectrum and thermal properties from given force constants (19 atoms): 77 s on 1 vCPU (Intel Xeon).", "phonopy, phonon density of states from given force constants (19 atoms): 29 s on 1 vCPU (Intel Xeon).", "phonopy, phonon dispersion from given force constants (19 atoms): 1 s on 1 vCPU (Intel Xeon).", "Together these used 69 vCPU-hours."]}}